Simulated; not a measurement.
{"formula": "Mg3ZnO4", "space_group": "Cmmm", "property": "point defect", "of": {"defect": "Li on Zn's site"}, "method": {"name": "r²SCAN supercell at one k-point, searched from several starting structures in PBEsol, corrected for its size, and set against HSE06's band edges", "program": "VASP 6.6.1, with our DFT code for the band edges and the permittivity, and pydefect 0.10.1 for the correction", "known_error": "Twenty-four acceptors' levels were 0.26 eV from measured ones on average, and mostly too deep, and localised holes were up to 0.8 eV too deep; formation energies were 0.5 eV off for Schottky and Frenkel pairs, nearly all in halides, and a like calculation of neutral oxygen vacancies was 0.8 eV off."}, "notes": ["Charges from +1 to −1 were calculated, in a supercell of 96 atoms whose images lie 10.3 Å apart. There, at one mean-value k-point, away from Γ, VASP relaxed nine defect structures with PBEsol, and then, with r²SCAN, the best at each charge that the defect held. A relaxation stops, often at its first step in the second functional, once it is predicted to gain under 4 meV more in the first or 8 meV in the second, and that gain is counted. One that runs out of steps may have up to 50 meV left. The size correction (after Kumagai and Oba) uses a static permittivity of 12.0 to 12.8 by axis.", "The remaining notes are on the crystal's structure and ground state.", "The gap in r²SCAN is typically 20 to 30% too narrow, by our tests."], "caution": "Some of these results are doubtful; see the notes after them.", "structure": {"cell": {"a": 5.965, "b": 8.44, "c": 2.987}, "sites": [["Mg", "2a", 0, 0, 0], ["Mg", "4f", 0.25, 0.25, 0.5], ["Zn", "2b", 0.5, 0, 0], ["O", "4h", 0.2452, 0, 0.5], ["O", "4i", 0, 0.2473, 0]], "relaxed_in": "r²SCAN", "starting_structure": "a calculated one from the Alexandria database"}, "values": {"host_band_gap_eV": 5.29, "stable_charges": [0, -1], "further_charges_may_be_stable": true, "transition_levels": [{"charges": "0/-1", "above_valence_band_eV": 1.06, "below_conduction_band_eV": 4.22, "kind": "hole localised at the defect"}], "formation_energy_with_fermi_level_at_valence_band_top_eV": {"+1": 1.85, "0": 0.95, "-1": 2.02}, "formation_energy_with_fermi_level_in_mid_gap_eV": -0.63, "growth_for_these_energies": {"favours_the_defect": "most", "chemical_potentials_from_elements_at_0_K_eV": {"Li": -2.47, "Zn": -2.17}, "in_equilibrium_with": ["the phases into which the crystal would decompose, in its place", "O₂ gas at 1000 K and 1 bar", "solid ZnO from the Materials Project", "solid Li₁₀Zn₄O₉ from the Materials Project"]}, "unpaired_electrons": {"0": 1, "-1": 0}}, "ground_state": {"method": "r²SCAN", "program": "our DFT code", "energy_above_hull_meV_per_atom": 24, "magnetic_order": "none"}, "notes_on_the_results": {"notes": ["Aligned by the mean electrostatic potential, HSE06's valence-band top lies 0.94 eV below r²SCAN's, and its conduction-band bottom 0.16 eV above r²SCAN's, whose gap is 4.19 eV with the supercell's settings. Unless it is said below, a deep level stays put while those edges move, so its depth changes by that edge's shift.", "At the level (0/−1) the hole is localised on and around one Zn (one with 6 O neighbours). Its energy is taken from the orbital that it empties, in the distorted cell with that orbital filled, since r²SCAN would spread it out, and moves with the valence-band top from r²SCAN to HSE06. In our tests holes that spread this far over their neighbours came out 0.2 to 0.3 eV too deep in a cell of the usual size. It isn't known whether the defect can turn positive, since no starting structure put a second hole into the first one's distortion.", "At a charge of −1, it has 6 O at 2.14 to 2.18 Å, where Zn had 6 O at 2.13 Å. At a charge of 0 the defect has the localised hole. 34% of its orbital is on one Zn, with 55% in all on four O nearby. The Zn's 6 bonds to O, of 2.08 to 2.19 Å, change by between −0.15 and +0.02 Å.", "These energies put the crystal 24 meV per atom above its competing phases of other formulas, which is within the functional's error, so it is taken as level with them, which narrows the chemical potentials' range or fixes them.", "The following capture's numbers are only for information, and aren't settled, since the carrier is loosely trapped, and in GaN such a one's emission came out 0.8 eV too low. At a charge of 0 the defect can capture an electron from the conduction-band bottom, which frees 4.23 eV. The atoms then move, by 1.3 amu^½ Å in mass-weighted distance, and give 0.97 eV to phonons, so the emission peaks at 3.26 eV. Of that relaxation, 0.39 eV is the correction for the cell's size, mostly for the ions' polarisation beyond it. The motion and its forces are only those within the cell. By the forces that set off that motion, the phonons' mean energy is 70 meV, and so the Huang–Rhys factor is 14. That makes the band 0.61 eV wide at half its height in the cold, and 0.65 eV at 300 K. The two states' parabolas cross 2.7 eV up, which is the classical barrier to capture without light. Any error in HSE06's gap passes into these energies.", "By this method a hole also traps itself in the perfect crystal, by 0.63 eV, so no more than the rest of its depth binds it to the defect.", "O₂ is taken as no richer than at 1000 K and 1 bar, and all else is at 0 K. With the Fermi level less than 3.27 eV below the conduction-band bottom its energy is below zero, so it would form until it had pushed the Fermi level back.", "Only the nearest neighbours are listed, so longer bonds may be left out. HSE06 often makes so wide a gap too narrow, by a few tenths of an eV or, in the widest, by over 2 eV, so levels may lie further from one edge or both than is given, and one just inside the true gap may be missed. The edges' error also passes into the formation energies of charged states, and of those with a shallow or localised carrier.", "Another form of this crystal is 1 meV per atom lower, so this one may be unstable to a distortion that this supercell can't hold."]}, "run_times": {"this_property": ["Our DFT code, r²SCAN single point (8 atoms, 120 k-points): 3 s on 4 vCPUs (AMD EPYC).", "Our DFT code, HSE06 single point with band energies (8 atoms, 105 k-points, bands at 4 k-points): 17 s on 16 vCPUs (Intel Xeon).", "Our DFT code, r²SCAN single point with band energies (8 atoms, 250 k-points, bands at 4 k-points): 4 s on 4 vCPUs (AMD EPYC).", "Our DFT code, r²SCAN DFPT Γ-point phonons, permittivity and Born charges with their ground state (8 atoms, 120 k-points, further k-points of its own for the field's response): 10 s on 16 vCPUs (AMD EPYC).", "pydefect, finite-size charge corrections, 12 runs: 2 to 4 s each on 4 vCPUs (AMD EPYC), summing to 33 s.", "Its runs, timed or not, include those on the perfect crystal, and any on an element, but not those behind its hull of competing phases."]}}